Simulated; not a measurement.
{"formula": "Na4TbY3S8", "space_group": "R-3m", "property": "refractive index and optical absorption", "method": {"name": "r²SCAN by independent particles, moved to HSE06's gap, without excitons, local fields, phonons or spin–orbit coupling", "program": "our DFT code", "known_error": "We have no test with 4f electrons held in the core, and in our tests on 54 other crystals with direct gaps over 1.2 eV, it missed the refractive index measured below the gap by 3% on average."}, "notes": ["The 4f electrons of Tb are held in the core, so every transition from or to them is missing, and the real crystal can absorb light below these onsets.", "The onsets share the error of HSE06's gap. In our tests on six semiconductors with 4f electrons in the core, HSE06's gap was narrower than the measured one, mostly an edge of absorption, by 0.35 eV on average and by up to 0.6.", "The remaining notes are on the crystal's structure and ground state.", "Tb is calculated as trivalent, with its 4f electrons held in the core, so their moment and levels are left out. Its PAW file is pslibrary's, regenerated with an added f projector that was set by agreement with VASP.", "The gap in r²SCAN is usually too narrow, but the 4f levels that are left out, above all Pr's and Tb's, can really lie inside a wide gap, and make the real one narrower still."], "values": {"refractive_index_at_long_wavelengths": 2.21, "electronic_permittivity": 4.87, "refractive_index_at_589_nm": 2.31, "refractive_index_at_589_nm_by_polarisation": {"across c": 2.35, "along c": 2.22}, "birefringence_at_long_wavelengths": 0.107, "birefringence_at_589_nm": 0.132, "abbe_number": 16, "onset_of_direct_absorption_at_1_per_μm_eV": 4.03, "onset_above_band_gap_eV": 0.79, "onset_of_direct_absorption_at_10_per_μm_eV": 4.09, "direct_absorption_at_589_nm_per_μm": 0, "efficiency_of_an_ideal_solar_cell_0.5_μm_thick_by_direct_absorption_percent": 0.1}, "structure": {"cell": {"a": 7.959, "c": 19.86}, "sites": [["Na", "3a", 0, 0, 0], ["Na", "9e", 0.5, 0, 0], ["Tb", "3b", 0, 0, 0.5], ["Y", "9d", 0.5, 0, 0.5], ["S", "6c", 0, 0, 0.2428], ["S", "18h", 0.1663, 0.8337, 0.0904]], "relaxed_in": "r²SCAN", "starting_structure": "a calculated one from the Alexandria database"}, "ground_state": {"method": "r²SCAN", "program": "our DFT code", "energy_above_hull_meV_per_atom": 0, "magnetic_order_without_4f_moments": "none"}, "notes_on_the_results": {"notes": ["Every transition is moved up by 0.55 eV, which makes the least direct gap 3.24 eV, as in HSE06. That is also its band gap. The calculated cell is nearly 4 copies of a smaller one, whose bands it folds together, so the least direct gap here may be an indirect gap of that smaller cell.", "The transition across r²SCAN's least direct gap, at Γ in this cell's folded zone, is forbidden or nearly so: its Kane energy 2|p|²/m is under 0.01 eV. The first transition at that point whose mean Kane energy is 1 eV or more lies 0.83 eV higher.", "Direct absorption that is under 1 per μm, but can still matter in a thick piece, begins at the least direct gap of 3.24 eV.", "The polarisations' onsets lie close together: their spread, from where one reaches 1 per μm to where all do, is 0.01 eV.", "Up to 10 eV, the mean ε₂, smoothed by 0.1 eV, has peaks of 9.0 at 4.6 eV and 9.3 at 7.1 eV."]}, "run_times": {"this_property": ["Our DFT code, HSE06 single point with band energies (16 atoms, 3×3×3 k-mesh, bands at 3 k-points): 1.8 min on 16 vCPUs (Intel Xeon).", "Our DFT code, r²SCAN single point with independent-particle optics (16 atoms, 4×4×4 k-mesh, 152 bands, k·p interpolation between the k-points): 2.4 min on 4 vCPUs (Intel Xeon).", "Our DFT code, r²SCAN single point with independent-particle optics (16 atoms, 4×4×4 k-mesh, 1 k-point for the optics, 51 empty bands): 37 s on 4 vCPUs (Intel Xeon).", "Together these used 40 vCPU-minutes."]}}